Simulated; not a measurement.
{"formula": "Cu2PdSi", "space_group": "Cmcm", "property": "plasma frequency and Fermi velocity", "method": {"name": "r²SCAN", "program": "The DFT code and BoltzTraP2 26.3.1", "known_error": "In our tests on 28 metals, its plasma frequencies missed the measured ones by 13% in the median and were mostly too high, most of all in the magnets Fe and FeSn, at 1.7 and 2.6 times the measured."}, "notes": ["BoltzTraP2 interpolated the bands from 875 irreducible k-points. The sums over the Fermi surface are at 300 K, without spin–orbit coupling. The plasma frequency is Drude's, unscreened. All electrons are taken to have one mean free path λ, which isn't calculated. Correlations that make electrons heavier are left out."], "values": {"plasma_frequency_eV": 4.53, "rms_fermi_velocity_1e5_m_per_s": 6.14, "resistivity_times_mean_free_path_1e-16_ohm_m2": 15.9, "lowest_plasma_frequency_eV": 4.17, "highest_plasma_frequency_eV": 4.69, "resistivity_times_mean_free_path_along_best_axis_1e-16_ohm_m2": 14.7, "resistivity_times_mean_free_path_along_worst_axis_1e-16_ohm_m2": 17.6}, "structure": {"cell": {"a": 2.96, "b": 8.924, "c": 7.711}, "sites": [["Cu", "8f", 0, 0.1369, 0.03], ["Pd", "4c", 0, 0.4606, 0.25], ["Si", "4c", 0, 0.7398, 0.25]], "relaxed_in": "r²SCAN", "starting_structure": "a calculated one from the Alexandria database"}, "ground_state": {"method": "r²SCAN", "program": "dft", "energy_above_hull_meV_per_atom": 74, "magnetic_order": "none"}, "notes_on_the_results": {"notes": ["The plasma frequency is 4.69 eV along b, 4.69 along a and 4.17 along c, with a root mean square of 4.53. On their own k-mesh, these sums have 0.26 states per eV and atom at the Fermi level.", "The resistivity times λ is 14.7 × 10⁻¹⁶ Ω m² along b, 15.6 along a and 17.6 along c, with a harmonic mean of 15.9."]}, "run_times": {"this_property": ["r²SCAN single point with band energies (8 atoms, 450 k-points, bands at 144 k-points): 23 s on 4 vCPUs (AMD EPYC).", "r²SCAN single point with band energies, 4 runs (8 atoms, 450 k-points): from 10 s (bands at 320 k-points) to 16 s (bands at 875 k-points) on 16 vCPUs (AMD EPYC), summing to 50 s.", "BoltzTraP2, band interpolation and Boltzmann transport, 3 runs (8 atoms): from 9 s (4 bands, 144 irreducible k-points) to 13 s (5 bands, 875 irreducible k-points) on 4 vCPUs (AMD EPYC), summing to 34 s.", "Together these used 17 vCPU-minutes."]}}